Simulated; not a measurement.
{"series": "AlI3* → AlI2* + I* on Al₃Ta(110)", "what_changes": "the layer that covers the face", "about": "These values are gathered from the members' own records, and the series may have further members that aren't given here. A pair of members is compared in the methods that have both. The methods disagree on it if two put it in opposite orders, each by more than any stated margin, and it's otherwise too close to tell if one is within that margin. Signs are counted likewise. A percentage is null where the mean size is within the margin. Agreement between methods doesn't show that they're right.", "quantities": [{"quantity": "the top above the free molecule, in eV", "methods_and_checks": ["Plane-wave PAW DFT. rev-vdW-DF2 made the structures and vibrations, from starts that learned potentials proposed, and r²SCAN+rVV10, optB88-vdW and RPBE are single points on those structures. optB88-vdW is close kin to rev-vdW-DF2, so their agreement shows little. RPBE has no dispersion, so it binds large fragments too weakly, to the slab and to each other. A star marks what is adsorbed. Energies are electronic, with no zero-point energy unless they say so. PET-MAD ran with D3 dispersion. A covered cell keeps its whole layer, and no barrier to getting through that is counted. Against 15 barriers of small molecules on Ru, Rh, Ir and NiAl, derived from measurements (three are those of functionals that match molecular beams, one of them RPBE), the mean absolute error was 0.41 eV (46% of the mean size) in rev-vdW-DF2, 0.50 (55%) in r²SCAN+rVV10, 0.35 (39%) in optB88-vdW and 0.16 (18%) in RPBE. On average rev-vdW-DF2 put the 7 from the gas 0.56 eV (77%) too low, the 5 splittings on the surface 0.29 eV (31%) too low and the 3 recombinations 0.28 eV (22%) too high. In rev-vdW-DF2, 29 differences between them of over 0.2 eV (0.87 on average) were 58% off, and 86% had the right sign. So rev-vdW-DF2 missed our pass mark (0.2 eV and 25%, with differences under 50% off and 85% right in sign). RPBE met it. Trends between faces are barely tested. No measured case had a halogen, a precursor or a large ligand, or was on Mo or a silicide. That check is of clean faces. Among spectators only two values were checked, water's binding among O on Ru and CO's barrier to burning among O on Rh (with 0.44 of a layer, against the measured 0.5), and the mean absolute error was 0.18 eV (20% of the mean size) in rev-vdW-DF2, 0.33 (37%) in r²SCAN+rVV10, 0.18 (21%) in optB88-vdW and 0.27 (30%) in RPBE. These are too few for a pass."], "members": [{"member": "none", "rev-vdW-DF2": -2.33, "r²SCAN+rVV10": -2.39, "optB88-vdW": -2.32, "RPBE": -1.33}, {"member": "N(CH3)2*, 5 in the cell, or 3.6 a nm²", "note": "On the lowest proposed path DFT found no saddle, and its products relaxed straight back to the reactants. The path may rise further, so the barrier is a lower bound for it. Its own record lists doubts. ", "rev-vdW-DF2": -0.57, "r²SCAN+rVV10": -0.69, "optB88-vdW": -0.66, "RPBE": 1.73}, {"member": "Br*, 10 in the cell, or 7.2 a nm²", "note": "Its own record lists doubts. ", "r²SCAN+rVV10": -0.45, "optB88-vdW": -0.57, "RPBE": 0.85}, {"member": "CH3*, 12 in the cell, or 8.6 a nm²", "note": "The saddle's mode hardly changes the reacting Al–I distance, so it's mainly another motion, such as a turn, a slide or an approach to the slab. Its own record lists doubts. ", "r²SCAN+rVV10": 1.69, "optB88-vdW": 2.08, "RPBE": 4.32}, {"member": "CH3O*, 12 in the cell, or 8.6 a nm²", "note": "On the lowest proposed path DFT couldn't converge this step's saddle, so the barrier is only an estimate, which may be too high or too low. Its own record lists doubts. ", "r²SCAN+rVV10": 0.38, "optB88-vdW": -0.15, "RPBE": 1.83}, {"member": "Cl*, 12 in the cell, or 8.6 a nm²", "note": "Its own record lists doubts. ", "r²SCAN+rVV10": 0.49, "optB88-vdW": 0.24, "RPBE": 1.56}, {"member": "F*, 21 in the cell, or 15.1 a nm²", "note": "Its own record lists doubts. ", "r²SCAN+rVV10": -0.06, "optB88-vdW": -0.19, "RPBE": 1.11}, {"member": "Al*, 24 in the cell, or 17.2 a nm²", "rev-vdW-DF2": -1.55, "r²SCAN+rVV10": -1.41, "optB88-vdW": -1.58, "RPBE": -0.47}, {"member": "Ta*, 25 in the cell, or 17.9 a nm²", "note": "Its own record lists doubts.", "rev-vdW-DF2": -4.23, "r²SCAN+rVV10": -4.74, "optB88-vdW": -4.23, "RPBE": -3.1}]}]}